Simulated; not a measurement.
{"formula": "BaZnAsF", "space_group": "P4/nmm", "property": "orbital make-up of the electronic states", "method": {"name": "r²SCAN, with Löwdin's projections of the states", "program": "our DFT code", "known_error": "In our tests on 61 crystals, our DFT code and VASP agreed within 0.05 eV on a centre and 1 point on a share nine times in ten, but another choice of orbitals often changes a share by 10 to 60% of itself, and typically moves a centre by 0.1 eV, or by 0.3 for an early metal's d and 0.7 for a metal's p."}, "notes": ["Our DFT code projects the states on free atoms' orbitals, made orthogonal by Löwdin's method, and our own script averages over energy, so counts and shares are approximate.", "A shell's centre is the mean energy of the middle 80% of its filled states, over all its element's atoms, and its marks are the means around their 10% and 90% points. Its count includes its share of the bonds, so a formally empty shell has one too.", "What a shell has below the lowest energy that is counted, as in the 2s bands of N, O and F, is left out, so its count can be short.", "In our tests against measurement (in arXiv:1505.05245 and arXiv:2007.11150), r²SCAN put the d states of Zn and Cd 1.6 to 3.2 eV too high.", "Energies are from the valence-band top, and states are counted down to −12 eV, or −17 for Ba 5p, Zn 3d and As 4s. A shell may have gaps between its marks, so its centre is a mean and needn't be a level. Weight in a distant band can pull a mark far out, and the centre too.", "The shares of the highest filled and the lowest empty state are means over any states that are degenerate with them. Those within 0.3 eV can differ, since a flatter band nearby can outweigh that state.", "The empty d shell of Ba is projected on for the shares, and not for the counts.", "The d shell of Ba is wide enough to take in part of the neighbours' states, so its weight in the filled states can be too high.", "These states are calculated without spin–orbit coupling, which would split Ba 5p."], "caution": "Some of these results are doubtful; see the notes after them.", "values": {"filled_shells": {"Ba 5p": {"electrons_per_atom": 6.0, "centre_eV": -13.12, "lower_mark_eV": -13.4, "upper_mark_eV": -11.9}, "Zn 3d": {"electrons_per_atom": 10.0, "centre_eV": -7.14, "lower_mark_eV": -7.4, "upper_mark_eV": -6.9}, "As 4s": {"electrons_per_atom": 1.8, "centre_eV": -10.41, "lower_mark_eV": -11.7, "upper_mark_eV": -5.9}, "As 4p": {"electrons_per_atom": 4.7, "centre_eV": -2.21, "lower_mark_eV": -5.0, "upper_mark_eV": -0.7}, "F 2p": {"electrons_per_atom": 5.7, "centre_eV": -5.6, "lower_mark_eV": -5.9, "upper_mark_eV": -5.2}}, "shares_within_0.3_eV_of_the_valence_band_top_percent": {"As 4p": 85, "Ba 5d": 7, "Zn 3d": 4, "F 2p": 1, "the rest": 3}, "shares_within_0.3_eV_of_the_conduction_band_bottom_percent": {"Ba 5d": 18, "As 4p": 3, "Zn 3d": 1, "F 2p": 1, "the rest": 77}, "shares_of_the_highest_filled_state_percent": {"As 4p": 87, "Ba 5d": 6, "Zn 3d": 4, "F 2p": 1, "the rest": 2}, "shares_of_the_lowest_empty_state_percent": {"Ba 5d": 20, "Zn 3d": 1, "the rest": 79}}, "structure": {"origin_choice": 2, "cell": {"a": 4.234, "c": 9.565}, "sites": [["Ba", "2c", 0.25, 0.25, 0.3366], ["Zn", "2a", 0.75, 0.25, 0], ["As", "2c", 0.25, 0.25, 0.8455], ["F", "2b", 0.75, 0.25, 0.5]], "relaxed_in": "r²SCAN", "starting_structure": "a calculated one from the Materials Project"}, "ground_state": {"method": "r²SCAN", "program": "our DFT code", "energy_above_hull_meV_per_atom": 0, "magnetic_order": "none"}, "notes_on_the_results": {"notes": ["The highest energy at which Ba 5p holds most of the states is −12.83 eV, and the next band begins 1.25 eV above that.", "The rest of the states lies in shells that aren't named, such as most elements' outer s, or in no orbital, as between the atoms. At the conduction-band bottom it is so large that the named shells are a poor description. Most metals' empty p shells aren't projected on, so their neighbours' counts and shares take in part of that weight.", "The remaining notes are on the crystal's structure and ground state.", "At its size, the gap in r²SCAN is typically 20 to 40% too narrow, by our tests, and can be under half the real one."]}, "run_times": {"this_property": ["Our DFT code, r²SCAN single point with density of states, 2 runs (8 atoms, 147 k-points, 1,014-point k-mesh for the density of states): 13 s each on 16 vCPUs (AMD EPYC).", "Of these, the runs added for the analysis of the shells used 3.5 vCPU-minutes.", "Of these, the runs added for the analysis of the band edges used 3.5 vCPU-minutes."]}}